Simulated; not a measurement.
{"formula": "Pr2Pd2O5", "space_group": "P4_2/m", "property": "refractive index and optical absorption", "method": {"name": "r²SCAN by independent particles, moved to HSE06's gap, without excitons, local fields, phonons or spin–orbit coupling", "program": "our DFT code", "known_error": "We have no test with 4f electrons held in the core, and in our tests on 54 other crystals with direct gaps over 1.2 eV, it missed the refractive index measured below the gap by 3% on average."}, "notes": ["The 4f electrons of Pr are held in the core, so every transition from or to them is missing, and the real crystal can absorb light below these onsets.", "If this gap lies between the filled and the empty d levels of Pd, excitations within that shell can absorb light far below it.", "The onsets share the error of HSE06's gap. We have no test on such crystals, and in our tests on nine compounds of Pd, Pt or Ir without moments, none an oxide, fluoride or chloride, HSE06 missed the measured gap by 0.3 eV on average, either way.", "The remaining notes are on the crystal's structure and ground state.", "Pr is calculated as trivalent, with its 4f electrons held in the core, so their moment and levels are left out. Its PAW file is pslibrary's, regenerated with an added f projector that was set by agreement with VASP.", "Pr's filled 4f level can really lie above the anions' bands, and narrow the gap greatly.", "In our tests on compounds of Rh, Ir, Pd, Pt or Au with oxygen or a halogen, the gap in r²SCAN was typically 30 to 50% narrower than HSE06's, which may itself be too wide."], "values": {"refractive_index_at_long_wavelengths": 2.42, "electronic_permittivity": 5.84, "refractive_index_at_589_nm": 2.55, "refractive_index_at_589_nm_by_polarisation": {"across c": 2.45, "along c": 2.74}, "birefringence_at_long_wavelengths": 0.209, "birefringence_at_589_nm": 0.284, "abbe_number": 13, "onset_of_direct_absorption_at_1_per_μm_eV": 3.13, "onset_above_band_gap_eV": 0.25, "onset_of_direct_absorption_at_10_per_μm_eV": 3.41, "direct_absorption_at_589_nm_per_μm": 0, "efficiency_of_an_ideal_solar_cell_0.5_μm_thick_by_direct_absorption_percent": 3.2}, "structure": {"cell": {"a": 6.655, "c": 5.603}, "sites": [["Pr", "4j", 0.108, 0.2621, 0], ["Pd", "4j", 0.4042, 0.6921, 0], ["O", "2e", 0, 0, 0.25], ["O", "8k", 0.1988, 0.5954, 0.2417]], "relaxed_in": "r²SCAN", "starting_structure": "a guess, made by putting other elements into another crystal's structure, and relaxing or resizing it with learned potentials"}, "ground_state": {"method": "r²SCAN", "program": "our DFT code", "energy_above_hull_meV_per_atom": 0, "magnetic_order_without_4f_moments": "none"}, "notes_on_the_results": {"notes": ["Every transition is moved up by 1.38 eV, which makes the least direct gap 2.98 eV, as in HSE06. The band gap in HSE06 is 2.88 eV, and without phonons nothing is absorbed between the two.", "The transition across r²SCAN's least direct gap, at Γ, is forbidden or nearly so: its Kane energy 2|p|²/m is under 0.01 eV. The first transition at that point whose mean Kane energy is 1 eV or more lies 1.79 eV higher.", "Some polarisation reaches 1 per μm at 3.08 eV, and at 3.20 eV all of them do, a spread of 0.11 eV. By axis, it is first reached at 3.20 eV across c and 3.08 eV along c.", "Up to 10 eV, the mean ε₂, smoothed by 0.1 eV, has 5 peaks, of which the lowest in energy and the most prominent are 4.8 at 3.9 eV, 5.9 at 5.3 eV, 5.3 at 7.0 eV and 4.8 at 8.4 eV.", "Sunlight (AM1.5G) offers 2.6 mA/cm² above the band gap of 2.88 eV, of which a film 500 nm thick on a mirror, with no reflection at its front, absorbs 1.4 by direct transitions. With only the radiative loss of a perfect absorber with that gap, a film's efficiency would be 3.2%."]}, "run_times": {"this_property": ["Our DFT code, HSE06 single point with band energies (18 atoms, 54 k-points, bands at 6 k-points): 5.3 min on 16 vCPUs (Intel Xeon).", "Our DFT code, r²SCAN single point with independent-particle optics, 2 runs (18 atoms, 72 k-points): 43 s (1 k-point for the optics, 66 empty bands) and 16 min (94 empty bands, k·p interpolation between the k-points) on 4 vCPUs (Intel Xeon).", "Together these used 2.5 vCPU-hours."]}}